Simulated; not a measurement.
{"formula": "ZnGa2Te2S2", "space_group": "P1", "property": "Pockels effect", "method": {"name": "r²SCAN perturbation theory for χ⁽²⁾, the Raman tensors and the Born charges, and r²SCAN+rVV10 finite displacements for the vibrations at Γ, in a clamped cell at 0 K and at low optical frequency", "program": "The DFT code, with our own scripts for combining those by Veithen, Gonze and Ghosez's formula", "known_error": "In our tests on ten bulk crystals with gaps over 1.5 eV in r²SCAN, a main entry was typically 16% from the measured one and 0.6 to 1.3 times it, but three or four times off against films of AlN and GaN, and other entries were rougher."}, "notes": ["r is in Voigt's notation, with x along a, y along b and z normal to both. Symmetry gives the entries that aren't listed, and all change sign in the inverted crystal.", "Each largest value is over all polarisations of the light and directions of the field. The field's sense, which isn't given, is the one that makes r positive, and its parts' signs follow that.", "A field E changes the refractive index n by −n³rE/2.", "The electrons' and the ions' parts are given for the six largest entries only.", "The values leave out spin–orbit coupling.", "The remaining notes are on the crystal's structure and ground state.", "The gap in r²SCAN+rVV10 is typically 20 to 30% too narrow, by our tests."], "structure": {"cell": {"a": 5.531, "b": 5.727, "c": 6.741, "alpha": 113.03, "beta": 113.61, "gamma": 90.2}, "sites": [["Zn", "1a", 0, 0, 0], ["Ga", "1a", 0.2795, 0.7742, 0.4919], ["Ga", "1a", 0.4944, 0.5486, 0.9857], ["Te", "1a", 0.092, 0.1563, 0.7146], ["Te", "1a", 0.864, 0.3994, 0.2704], ["S", "1a", 0.3802, 0.8897, 0.2371], ["S", "1a", 0.6279, 0.6567, 0.7453]], "relaxed_in": "r²SCAN+rVV10", "starting_structure": "a calculated one from the Open Quantum Materials Database"}, "values": {"largest_r_pm_per_V": 6.8, "largest_n3r_pm_per_V": 150, "largest_n3r_over_the_permittivity_along_the_field_pm_per_V": 14.0, "of_the_largest_r": {"light_polarised": "at θ = 51° from z and φ = −59° from x", "field": "at θ = 51° from z and φ = −54° from x", "electrons_part_pm_per_V": 5.62, "ions_part_pm_per_V": 1.17, "clamped_permittivity_along_the_field": 10.7, "vibrations_that_give_most": [{"frequency_cm-1": 80, "part_pm_per_V": 0.6, "kinetic_energy": "49% on Te, 22% on Ga and 21% on Zn"}, {"frequency_cm-1": 173, "part_pm_per_V": -0.46, "kinetic_energy": "47% on Te, 19% on S, 18% on Ga and 16% on Zn"}, {"frequency_cm-1": 157, "part_pm_per_V": 0.43, "kinetic_energy": "35% on Te, 31% on S and 26% on Zn"}]}, "r_pm_per_V": {"r52": 3.93, "r63": 3.92, "r41": 3.86, "r43": 1.91, "r32": 1.51, "r22": 1.35, "r23": -1.19, "r42": -1.18, "r33": -1.12, "r11": 0.86, "r53": 0.67, "r21": -0.39, "r62": -0.32, "r12": -0.3, "r13": 0.2, "r31": 0.17, "r51": 0.14, "r61": -0.13}, "electrons_parts_pm_per_V": {"r52": 3.52, "r63": 3.66, "r41": 3.29, "r43": 1.33, "r32": 1.24, "r22": 0.86}, "ions_parts_pm_per_V": {"r52": 0.41, "r63": 0.26, "r41": 0.58, "r43": 0.58, "r32": 0.26, "r22": 0.49}, "refractive_indices_for_light_polarised": {"at θ = 84° from z and φ = −178° from x": 2.633, "at θ = 56° from z and φ = 87° from x": 2.704, "at θ = 35° from z and φ = −80° from x": 2.824}}, "ground_state": {"method": "r²SCAN+rVV10", "program": "dft", "energy_above_hull_meV_per_atom": 38, "magnetic_order": "none"}, "notes_on_the_results": {"notes": ["The electrons' response keeps r²SCAN's own gap, which is about 1.9 eV on its k-mesh, though a mesh can miss the band edges. The cell is clamped, as above its acoustic resonances, so the part that a piezoelectric strain adds is left out.", "The product n³r is largest for about the same light and field as r.", "The ratio of n³r to the clamped permittivity along the field is largest for about the same light and field as r."]}, "run_times": {"this_property": ["r²SCAN DFPT Raman tensors and χ⁽²⁾ with their ground state (7 atoms, 4×4×4 k-mesh, 336-point k-mesh for the density and further k-points of its own for the field's response): 14 min on 16 vCPUs (Intel Xeon).", "r²SCAN+rVV10 finite-difference Γ-point phonons with their ground state (7 atoms, 96 k-points): 2.6 min on 16 vCPUs (Intel Xeon).", "r²SCAN DFPT permittivity and Born charges with their ground state (7 atoms, 96 k-points, further k-points of its own for the field's response): 65 s on 16 vCPUs (Intel Xeon).", "Together these used 4.9 vCPU-hours."]}}